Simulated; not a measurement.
{"series": "Ions by the loss of X from Si(SiH3)X3, in the gas", "what_changes": "the ligand X", "about": "These values are gathered from the members' own records, and the series may have further members that aren't given here. A pair of members is compared in the methods that have both. The methods disagree on it if two put it in opposite orders, each by more than any stated margin, and it's otherwise too close to tell if one is within that margin. Signs are counted likewise. A percentage is null where the mean size is within the margin. Agreement between methods doesn't show that they're right.", "quantities": [{"quantity": "the threshold at 0 K of dissociative attachment, with the electron on what is lost, in eV", "methods_and_checks": ["A threshold is the least energy that an electron has to bring for the parts at rest, with no barrier or resonance calculated, and a negative one means that the step gives out energy. Single points in PySCF, in a triple-zeta basis with diffuse functions (quadruple zeta for CCSD(T)), on ωB97X-D3(BJ) structures, with a shared spin–orbit shift and, unless the value is vertical, zero-point energy. A member may never have been made. Each ion has the lowest form that any start reached. Other isomers weren't searched for, and may lie lower. Thresholds of attachment aren't checked against measurements."], "members": [{"member": "e⁻ + Si2H6 → Si2H5 + H⁻ (X = H)", "ωB97M-V": 3.03, "PBE0-D3(BJ)": 3.0, "r²SCAN-D4": 2.91, "B2GP-PLYP-D3(BJ)": 3.18, "CCSD(T)": 3.05}, {"member": "e⁻ + Si(SiH3)F3 → Si(SiH3)F2 + F⁻ (X = F)", "ωB97M-V": 3.49, "PBE0-D3(BJ)": 3.35, "r²SCAN-D4": 3.4, "B2GP-PLYP-D3(BJ)": 3.42, "CCSD(T)": 3.56}, {"member": "e⁻ + Si(SiH3)Cl3 → Si(SiH3)Cl2 + Cl⁻ (X = Cl)", "ωB97M-V": 1.07, "PBE0-D3(BJ)": 0.97, "r²SCAN-D4": 0.92, "B2GP-PLYP-D3(BJ)": 1.03, "CCSD(T)": 1.08}], "agreement": {"margin": 0.05, "all methods": {"on_each_member's_sign": {"agree": 3, "disagree": 0}, "on_each_pair's_order": {"agree": 3, "disagree": 0}}, "PBE0-D3(BJ) against ωB97M-V": {"on_each_member's_sign": {"agree": 3, "disagree": 0}, "on_each_pair's_order": {"agree": 3, "disagree": 0}, "mean_difference": -0.09, "mean_absolute_difference_as_percent_of_the_mean_size": 3.6, "mean_absolute_difference_in_changes_between_members_as_percent_of_their_mean_size": 4.5}, "r²SCAN-D4 against ωB97M-V": {"on_each_member's_sign": {"agree": 3, "disagree": 0}, "on_each_pair's_order": {"agree": 3, "disagree": 0}, "mean_difference": -0.12, "mean_absolute_difference_as_percent_of_the_mean_size": 4.7, "mean_absolute_difference_in_changes_between_members_as_percent_of_their_mean_size": 2.5}, "B2GP-PLYP-D3(BJ) against ωB97M-V": {"on_each_member's_sign": {"agree": 3, "disagree": 0}, "on_each_pair's_order": {"agree": 3, "disagree": 0}, "mean_difference": 0.0133, "mean_absolute_difference_as_percent_of_the_mean_size": 3.4, "mean_absolute_difference_in_changes_between_members_as_percent_of_their_mean_size": 9.1}, "CCSD(T) against ωB97M-V": {"on_each_member's_sign": {"agree": 3, "disagree": 0}, "on_each_pair's_order": {"agree": 3, "disagree": 0}, "mean_difference": 0.0333, "mean_absolute_difference_as_percent_of_the_mean_size": 1.3, "mean_absolute_difference_in_changes_between_members_as_percent_of_their_mean_size": 2.5}}}, {"quantity": "the threshold at 0 K of dissociative ionisation, in eV", "methods_and_checks": ["A threshold is the least energy that an electron has to bring for the parts at rest, with no barrier or resonance calculated, and a negative one means that the step gives out energy. Single points in PySCF, in a triple-zeta basis with diffuse functions (quadruple zeta for CCSD(T)), on ωB97X-D3(BJ) structures, with a shared spin–orbit shift and, unless the value is vertical, zero-point energy. A member may never have been made. Each ion has the lowest form that any start reached. Other isomers weren't searched for, and may lie lower. The check that follows covers only the members that are marked as within it. On 16 measured thresholds of dissociative ionisation (of halomethanes, three hydrides and three carbonyls), ωB97M-V is off by a mean of 0.25 eV (2.1%), which passes the limit of 3% that was set beforehand, as do its trends."], "members": [{"member": "e⁻ + Si2H6 → Si2H5⁺ + H + 2 e⁻ (X = H)", "ωB97M-V": 11.3, "PBE0-D3(BJ)": 11.32, "r²SCAN-D4": 11.43, "B2GP-PLYP-D3(BJ)": 11.24, "CCSD(T)": 11.4}, {"member": "e⁻ + Si(SiH3)F3 → Si(SiH3)F2⁺ + F + 2 e⁻ (X = F)", "ωB97M-V": 14.16, "PBE0-D3(BJ)": 14.14, "r²SCAN-D4": 14.31, "B2GP-PLYP-D3(BJ)": 14.2, "CCSD(T)": 14.34}, {"member": "e⁻ + Si(SiH3)Cl3 → Si(SiH3)Cl2⁺ + Cl + 2 e⁻ (X = Cl)", "ωB97M-V": 11.8, "PBE0-D3(BJ)": 11.84, "r²SCAN-D4": 11.88, "B2GP-PLYP-D3(BJ)": 11.75, "CCSD(T)": 11.85}], "agreement": {"margin": 0.05, "all methods": {"on_each_member's_sign": {"agree": 3, "disagree": 0}, "on_each_pair's_order": {"agree": 3, "disagree": 0}}, "PBE0-D3(BJ) against ωB97M-V": {"on_each_member's_sign": {"agree": 3, "disagree": 0}, "on_each_pair's_order": {"agree": 3, "disagree": 0}, "mean_difference": 0.0133, "mean_absolute_difference_as_percent_of_the_mean_size": 0.2, "mean_absolute_difference_in_changes_between_members_as_percent_of_their_mean_size": 2.1}, "r²SCAN-D4 against ωB97M-V": {"on_each_member's_sign": {"agree": 3, "disagree": 0}, "on_each_pair's_order": {"agree": 3, "disagree": 0}, "mean_difference": 0.12, "mean_absolute_difference_as_percent_of_the_mean_size": 1.0, "mean_absolute_difference_in_changes_between_members_as_percent_of_their_mean_size": 2.4}, "B2GP-PLYP-D3(BJ) against ωB97M-V": {"on_each_member's_sign": {"agree": 3, "disagree": 0}, "on_each_pair's_order": {"agree": 3, "disagree": 0}, "mean_difference": -0.0233, "mean_absolute_difference_as_percent_of_the_mean_size": 0.4, "mean_absolute_difference_in_changes_between_members_as_percent_of_their_mean_size": 3.5}, "CCSD(T) against ωB97M-V": {"on_each_member's_sign": {"agree": 3, "disagree": 0}, "on_each_pair's_order": {"agree": 3, "disagree": 0}, "mean_difference": 0.11, "mean_absolute_difference_as_percent_of_the_mean_size": 0.9, "mean_absolute_difference_in_changes_between_members_as_percent_of_their_mean_size": 4.5}}}, {"quantity": "the threshold at 0 K of dissociative attachment, with the electron on what remains, in eV", "methods_and_checks": ["A threshold is the least energy that an electron has to bring for the parts at rest, with no barrier or resonance calculated, and a negative one means that the step gives out energy. Single points in PySCF, in a triple-zeta basis with diffuse functions (quadruple zeta for CCSD(T)), on ωB97X-D3(BJ) structures, with a shared spin–orbit shift and, unless the value is vertical, zero-point energy. A member may never have been made. Each ion has the lowest form that any start reached. Other isomers weren't searched for, and may lie lower. Thresholds of attachment aren't checked against measurements."], "members": [{"member": "e⁻ + Si2H6 → Si2H5⁻ + H (X = H)", "ωB97M-V": 1.91, "PBE0-D3(BJ)": 1.84, "r²SCAN-D4": 1.87, "B2GP-PLYP-D3(BJ)": 2.01, "CCSD(T)": 1.95}, {"member": "e⁻ + Si(SiH3)F3 → Si(SiH3)F2⁻ + F (X = F)", "ωB97M-V": 4.77, "PBE0-D3(BJ)": 4.7, "r²SCAN-D4": 4.9, "B2GP-PLYP-D3(BJ)": 4.93, "CCSD(T)": 4.95}, {"member": "e⁻ + Si(SiH3)Cl3 → Si(SiH3)Cl2⁻ + Cl (X = Cl)", "ωB97M-V": 2.11, "PBE0-D3(BJ)": 2.14, "r²SCAN-D4": 2.21, "B2GP-PLYP-D3(BJ)": 2.16, "CCSD(T)": 2.13}], "agreement": {"margin": 0.05, "all methods": {"on_each_member's_sign": {"agree": 3, "disagree": 0}, "on_each_pair's_order": {"agree": 3, "disagree": 0}}, "PBE0-D3(BJ) against ωB97M-V": {"on_each_member's_sign": {"agree": 3, "disagree": 0}, "on_each_pair's_order": {"agree": 3, "disagree": 0}, "mean_difference": -0.0367, "mean_absolute_difference_as_percent_of_the_mean_size": 1.9, "mean_absolute_difference_in_changes_between_members_as_percent_of_their_mean_size": 3.5}, "r²SCAN-D4 against ωB97M-V": {"on_each_member's_sign": {"agree": 3, "disagree": 0}, "on_each_pair's_order": {"agree": 3, "disagree": 0}, "mean_difference": 0.0633, "mean_absolute_difference_as_percent_of_the_mean_size": 3.1, "mean_absolute_difference_in_changes_between_members_as_percent_of_their_mean_size": 5.9}, "B2GP-PLYP-D3(BJ) against ωB97M-V": {"on_each_member's_sign": {"agree": 3, "disagree": 0}, "on_each_pair's_order": {"agree": 3, "disagree": 0}, "mean_difference": 0.103, "mean_absolute_difference_as_percent_of_the_mean_size": 3.5, "mean_absolute_difference_in_changes_between_members_as_percent_of_their_mean_size": 3.8}, "CCSD(T) against ωB97M-V": {"on_each_member's_sign": {"agree": 3, "disagree": 0}, "on_each_pair's_order": {"agree": 3, "disagree": 0}, "mean_difference": 0.08, "mean_absolute_difference_as_percent_of_the_mean_size": 2.7, "mean_absolute_difference_in_changes_between_members_as_percent_of_their_mean_size": 5.6}}}]}